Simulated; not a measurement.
{"formula": "Fe7C3", "space_group": "Pnma", "property": "the elastic constants, and the bulk, shear and Young's moduli", "method": {"name": "small strains, starting from the crystal as relaxed in revPBE+D3", "program": "our DFT code", "run_in": "revPBE+D3", "as_run": ["Our DFT code strained the relaxed crystal, in revPBE+D3."], "in_general": "The cell is strained slightly along each independent direction, its atoms are relaxed, and the elastic constants are read from the stresses, in the ground state's own method and magnetic order. The moduli are Hill's means for a dense polycrystal at 0 K. They say how a perfect crystal gives at first, and nothing of when it yields or breaks. Our DFT code, VASP or ABINIT gives the forces and stresses, and our own scripts fit the constants to them. Outside our DFT code they also relax the atoms, and they correct VASP's stress for its cutoff."}, "notes": ["Our DFT code strained the relaxed crystal, in revPBE+D3."], "caution": "Some of these results are doubtful; see the notes after them.", "structure": {"cell": {"a": 4.458, "b": 6.786, "c": 11.624}, "sites": [["Fe", "4c", 0.0767, 0.25, 0.1277], ["Fe", "4c", 0.2698, 0.25, 0.9127], ["Fe", "4c", 0.2851, 0.25, 0.6998], ["Fe", "8d", 0.0614, 0.0642, 0.3087], ["Fe", "8d", 0.249, 0.5662, 0.0164], ["C", "4c", 0.4689, 0.25, 0.0619], ["C", "8d", 0.0394, 0.0272, 0.8517]], "relaxed_in": "revPBE+D3", "starting_structure": "a calculated one from the Materials Project"}, "values": {"bulk_modulus_in_GPa": 265, "shear_modulus_in_GPa": 107, "Young's_modulus_in_GPa": 283}, "notes_on_the_results": {"notes": ["Elastic constants in GPa (atoms relaxed under strains of about 2%, x along a and y in the plane of a and b): C₁₁ = 391, C₁₂ = 182, C₁₃ = 191, C₂₂ = 440, C₂₃ = 176, C₃₃ = 453, C₄₄ = 123, C₅₅ = 107, C₆₆ = 73.1.", "A polycrystal, by Hill's mean: bulk modulus 265 GPa, shear modulus 107 GPa, Young's modulus 283 GPa, Poisson's ratio 0.32.", "A strain moves atoms by up to 0.07 Å, so a constant may depend on the strain's size."]}, "run_times": {"this_calculation": ["Our DFT code, revPBE+D3 relaxation in a fixed cell for the elastic constants, 7 runs (40 atoms, 308 k-points, spin-polarised): from 9.9 min (5 steps) to 50 min (7 steps) on 16 vCPUs (AMD EPYC), summing to 2.7 h.", "Our DFT code, revPBE+D3 single point for the elastic constants (40 atoms, 308 k-points, spin-polarised): 2.0 min on 16 vCPUs (AMD EPYC).", "Together these used 44 vCPU-hours."]}}